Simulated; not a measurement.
{"formula": "Hf2Ir5Ge", "space_group": "Pbam", "property": "Mössbauer parameters", "of": {"nucleus": "193Ir"}, "method": {"name": "r²SCAN", "program": "dft", "known_error": "These runs use's own PAW data, which differ from the ground state's."}, "notes": ["Spin–orbit coupling is left out, which can move the gradients at and beside Hf and Ir. In our tests it moved some heavy elements' by next to nothing, and Bi's in Bi₂Se₃ by over half."], "values": {"sites": {"Ir1": {"isomer_shift_mm_per_s": 0.13, "quadrupole_splitting_mm_per_s": 2.07, "Vzz_1e21_V_per_m2": 13.3, "asymmetry": 0.27, "Vzz_axis": "at 53° to its shortest bond (to Hf)"}, "Ir2": {"isomer_shift_mm_per_s": -0.14, "quadrupole_splitting_mm_per_s": 1.99, "Vzz_1e21_V_per_m2": 12.2, "asymmetry": 0.59, "Vzz_axis": "at 51° to its shortest bond (to Ge)"}, "Ir3": {"isomer_shift_mm_per_s": 0.23, "quadrupole_splitting_mm_per_s": -1.26, "Vzz_1e21_V_per_m2": -8.09, "asymmetry": 0.25, "Vzz_axis": "along a (towards a neighbouring Ir)"}}, "mean_isomer_shift_mm_per_s": 0.06}, "structure": {"cell": {"a": 5.572, "b": 10.994, "c": 4.026}, "sites": [["Hf", "4g", 0.1924, 0.1382, 0], ["Ir", "2b", 0, 0, 0.5], ["Ir", "4g", 0.197, 0.3888, 0], ["Ir", "4h", 0.0523, 0.749, 0.5], ["Ge", "2d", 0, 0.5, 0.5]], "relaxed_in": "r²SCAN", "starting_structure": "a guess, made by putting other elements into another crystal's structure, and relaxing or resizing it with learned potentials"}, "ground_state": {"method": "r²SCAN", "program": "dft", "energy_above_hull_meV_per_atom": 0, "magnetic_order": "none"}, "notes_on_the_results": {"notes": ["The parameters are for atoms at rest. Velocities are for the γ ray of 73 keV. The splitting has the sign of eQVzz, for the ground level's tabulated quadrupole moment Q of +751 mb (Stone, IAEA, INDC(NDS)-0833, 2021). A site's number counts its element's sites in the structure's order.", "By Löwdin's projections in the DFT code, Ir1's d orbitals hold 8.04 electrons, and dxy + dx²−y² − (dxz + dyz)/2 − dz² is −0.13, with z along the axis of Vzz; Ir2's d orbitals hold 8.03 electrons, and dxy + dx²−y² − (dxz + dyz)/2 − dz² is −0.04, with z along the axis of Vzz; Ir3's d orbitals hold 7.99 electrons, and dxy + dx²−y² − (dxz + dyz)/2 − dz² is +0.02, with z along the axis of Vzz. These counts move charge from anions to cations, so they compare only between sites with like neighbours, and to about 0.03 electron. A positive imbalance makes Vzz more positive, but uneven p orbitals, which aren't counted, often outweigh it.", "The isomer shift is against Ir metal, from the density at the nucleus by a straight line that is fitted to the measured shifts of 7 sites. So few sites make the known error itself unsure, and five of them are complex ions, which we calculated in salts of our own choice."]}, "run_times": {"this_property": ["r²SCAN single point with electric field gradients (16 atoms, 704 k-points): 2.2 min on 4 vCPUs (Intel Xeon).", "r²SCAN single point with electric field gradients on a coarser k-mesh as a check (16 atoms, 378 k-points): 2.3 min on 4 vCPUs (Intel Xeon).", "r²SCAN single point (16 atoms, 378 k-points): 34 s on 16 vCPUs (Intel Xeon).", "Together these used 27 vCPU-minutes."]}}